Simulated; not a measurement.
{"formula": "Li4BiMnO6", "space_group": "C2", "property": "refractive index and optical absorption", "method": {"name": "r²SCAN+U by independent particles, moved to HSE06's gap, without excitons, local fields, phonons or spin–orbit coupling", "program": "dft", "known_error": "We have no test on magnets, and in our tests on 54 other crystals with direct gaps over 1.2 eV, it missed the refractive index measured below the gap by 3% on average."}, "notes": ["In a magnet one shift for all transitions is crude, and those within an ion's own shell, which colour many such crystals, are missing. If p, d or f levels of Bi form a band edge, spin–orbit coupling mixes them, which can brighten a weak or forbidden transition, though not one that parity forbids, and can shrink the spread between polarisations.", "The onsets share the error of HSE06's gap. In our tests on 44 magnetic insulators of 3d metals, HSE06 missed the measured gap, mostly an edge of absorption, by 0.7 eV on average, and was usually too wide.", "The remaining notes are on the crystal's structure and ground state.", "In our tests on oxides, the gap in r²SCAN with a U missed measured ones by 0.5 eV on average, and was about as often too wide as too narrow.", "r²SCAN+U can choose the wrong magnetic order, or give one to a crystal that really has none."], "values": {"refractive_index_at_long_wavelengths": 2.04, "electronic_permittivity": 4.15, "refractive_index_at_589_nm": 2.12, "refractive_index_at_589_nm_by_polarisation": {"at 35° from c": 2.03, "at 5° from b": 2.1, "at 16° from a": 2.22}, "birefringence_at_long_wavelengths": 0.166, "birefringence_at_589_nm": 0.186, "abbe_number": null, "onset_of_direct_absorption_at_1_per_μm_eV": 2.52, "onset_above_band_gap_eV": 0.35, "onset_of_direct_absorption_at_10_per_μm_eV": 4.24, "direct_absorption_at_589_nm_per_μm": 0, "efficiency_of_an_ideal_solar_cell_0.5_μm_thick_by_direct_absorption_percent": 7.3}, "structure": {"cell": {"a": 5.19, "b": 9.258, "c": 5.145, "beta": 107.85}, "sites": [["Li", "2a", 0, 0, 0], ["Li", "2a", 0, 0.3094, 0], ["Li", "2a", 0, 0.6696, 0], ["Li", "2b", 0, 0.1573, 0.5], ["Bi", "2b", 0, 0.4927, 0.5], ["Mn", "2b", 0, 0.8232, 0.5], ["O", "4c", 0.2344, 0.8266, 0.2765], ["O", "4c", 0.2357, 0.6556, 0.7431], ["O", "4c", 0.2492, 0.4779, 0.2552]], "relaxed_in": "r²SCAN+U (U = 1.7 eV on Mn)", "starting_structure": "a calculated one from the Open Quantum Materials Database"}, "ground_state": {"method": "r²SCAN+U", "program": "dft", "energy_above_hull_meV_per_atom": 88, "magnetic_order": "antiferromagnetic"}, "notes_on_the_results": {"notes": ["Every transition is moved up by 1.13 eV, which makes the least direct gap 2.35 eV, as in HSE06. The band gap in HSE06 is 2.17 eV, and without phonons nothing is absorbed between the two.", "The transition across r²SCAN+U's least direct gap is forbidden or nearly so: its Kane energy 2|p|²/m is under 0.01 eV. The first transition at that point whose mean Kane energy is 1 eV or more lies 1.95 eV higher.", "Some polarisation reaches 1 per μm at 2.49 eV, and at 2.68 eV all of them do, a spread of 0.19 eV. The first polarisation lies at 53° from b and the last at 30° from c, 88° apart. In between, the strongest absorption falls back to 1.9 per μm, at 2.64 eV.", "Up to 9 eV, the mean ε₂, smoothed by 0.1 eV, has peaks of 0.32 at 2.9 eV, 4.7 at 4.8 eV and 3.8 at 5.9 eV.", "The mean index rises by 0.0903 from 656 to 486 nm, for an Abbe number of 12.4, which doesn't count, since the crystal absorbs at or near those wavelengths.", "Sunlight (AM1.5G) offers 11.2 mA/cm² above the band gap of 2.17 eV, of which a film 500 nm thick on a mirror, with no reflection at its front, absorbs 4.3 by direct transitions. With only the radiative loss of a perfect absorber with that gap, a film's efficiency would be 7.3%."]}, "run_times": {"this_property": ["HSE06 single point with band energies (24 atoms, 32 k-points, bands at 5 k-points, spin-polarised): 1.8 min on 16 vCPUs (Intel Xeon).", "r²SCAN+U single point with independent-particle optics (24 atoms, 168 k-points, 146 bands, k·p interpolation between the k-points, spin-polarised): 3.2 min on 16 vCPUs (Intel Xeon).", "r²SCAN+U single point with independent-particle optics (24 atoms, 168 k-points, 1 k-point for the optics, 40 empty bands, spin-polarised): 45 s on 16 vCPUs (AMD EPYC).", "Together these used 93 vCPU-minutes."]}}